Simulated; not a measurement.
{"formula": "CaTiIr", "space_group": "P4/nmm", "property": "plasma frequency and Fermi velocity", "method": {"name": "r²SCAN", "program": "The DFT code and BoltzTraP2 26.3.1", "known_error": "In our tests on 28 metals, its plasma frequencies missed the measured ones by 13% in the median and were mostly too high, most of all in the magnets Fe and FeSn, at 1.7 and 2.6 times the measured."}, "notes": ["BoltzTraP2 interpolated the bands from 6578 irreducible k-points. The sums over the Fermi surface are at 300 K, without spin–orbit coupling. The plasma frequency is Drude's, unscreened. All electrons are taken to have one mean free path λ, which isn't calculated. Correlations that make electrons heavier are left out.", "These are the figures of the magnetic order that is given, and can change much with that order."], "caution": "The crystal's structure or ground state is in some doubt; see the notes after the results.", "values": {"plasma_frequency_eV": 2.97, "rms_fermi_velocity_1e5_m_per_s": 2.4, "resistivity_times_mean_free_path_1e-16_ohm_m2": 14.9, "lowest_plasma_frequency_eV": 1.94, "highest_plasma_frequency_eV": 3.38, "resistivity_times_mean_free_path_along_best_axis_1e-16_ohm_m2": 11.8, "resistivity_times_mean_free_path_along_worst_axis_1e-16_ohm_m2": 31.9, "spin_polarisation_of_current_percent": 6}, "structure": {"origin_choice": 2, "cell": {"a": 4.28, "c": 7.248}, "sites": [["Ca", "2c", 0.25, 0.25, 0.3547], ["Ti", "2a", 0.75, 0.25, 0], ["Ir", "2c", 0.25, 0.25, 0.8161]], "relaxed_in": "r²SCAN", "starting_structure": "a calculated one from the Alexandria database"}, "ground_state": {"method": "r²SCAN", "program": "dft", "energy_above_hull_meV_per_atom": 24, "magnetic_order": "ferromagnetic", "kind_of_order_is_decided_in_this_method": false}, "notes_on_the_results": {"notes": ["The plasma frequency is 3.38 eV in the ab plane and 1.94 along c, with a root mean square of 2.97.", "The resistivity times λ is 11.8 × 10⁻¹⁶ Ω m² in the ab plane and 31.9 along c, with a harmonic mean of 14.9.", "The mean plasma frequency is 2.16 eV for the majority spin and 2.04 eV for the minority spin, which add in squares. In these sums the two spins have 0.69 and 0.61 states per eV and atom, with root-mean-square velocities of 2.40 and 2.41 × 10⁵ m/s. With one relaxation time, the current's spin polarisation is 6%, in favour of the majority spin.", "The remaining notes are on the crystal's structure and ground state.", "The magnetic order is undecided, since the lowest states are too close to rank with confidence. DFT often gives a metal weak moments that the real one lacks, so this one's may not be real."]}, "run_times": {"this_property": ["r²SCAN single point with band energies, 19 runs (6 atoms, 640 k-points, spin-polarised): from 15 s (bands at 72 k-points) to 38 s (bands at 814 k-points) on 16 vCPUs, summing to 7.3 min.", "BoltzTraP2, band interpolation and Boltzmann transport, 5 runs (6 atoms, 8 bands): from 3 s (72 irreducible k-points) to 40 s (2,440 irreducible k-points) on 4 vCPUs (AMD EPYC), summing to 57 s.", "BoltzTraP2, band interpolation and Boltzmann transport (6 atoms, 8 bands, 6,578 irreducible k-points): 4.1 min on 32 vCPUs (AMD EPYC).", "Together these used 4.2 vCPU-hours."]}}